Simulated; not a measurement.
{"formula": "Ti6IrSb", "space_group": "Pm-3", "property": "plasma frequency and Fermi velocity", "method": {"name": "r²SCAN", "program": "The DFT code and BoltzTraP2 26.3.1", "known_error": "In our tests on 28 metals, its plasma frequencies missed the measured ones by 13% in the median and were mostly too high, most of all in the magnets Fe and FeSn, at 1.7 and 2.6 times the measured."}, "notes": ["BoltzTraP2 interpolated the bands from 2294 irreducible k-points. The sums over the Fermi surface are at 300 K, without spin–orbit coupling, averaged over magnetic domains. The plasma frequency is Drude's, unscreened. All electrons are taken to have one mean free path λ, which isn't calculated. Correlations that make electrons heavier are left out.", "These are the figures of the magnetic order that is given, and can change much with that order."], "caution": "The crystal's structure or ground state is in some doubt; see the notes after the results.", "values": {"plasma_frequency_eV": 2.31, "rms_fermi_velocity_1e5_m_per_s": 1.65, "resistivity_times_mean_free_path_1e-16_ohm_m2": 16.9}, "structure": {"cell": {"a": 5.097}, "sites": [["Ti", "6f", 0.2369, 0, 0.5], ["Ir", "1a", 0, 0, 0], ["Sb", "1b", 0.5, 0.5, 0.5]], "relaxed_in": "r²SCAN", "starting_structure": "a calculated one, made by putting other elements into a structure from the Materials Project or the Crystallography Open Database and relaxing it with the learned potential PET-OMat"}, "ground_state": {"method": "r²SCAN", "program": "dft", "energy_above_hull_meV_per_atom": 16, "magnetic_order": "antiferromagnetic", "kind_of_order_is_decided_in_this_method": false}, "notes_on_the_results": {"notes": ["On their own k-mesh, these sums have 1.24 states per eV and atom at the Fermi level.", "The remaining notes are on the crystal's structure and ground state.", "The magnetic order is undecided, since the lowest states are too close to rank with confidence. Only some starts reach its moments, and DFT often gives such a metal moments that the real one lacks, so this one's may not be real."]}, "run_times": {"this_property": ["r²SCAN single point with band energies, 14 runs (16 atoms, 432 k-points, spin-polarised): from 46 s (bands at 63 k-points) to 1.8 min (bands at 459 k-points) on 16 vCPUs (AMD EPYC), summing to 19 min.", "BoltzTraP2, band interpolation and Boltzmann transport, 5 runs (16 atoms): from 5 s (32 bands, 342 irreducible k-points) to 44 s (32 bands, 2,294 irreducible k-points) on 4 vCPUs (AMD EPYC), summing to 71 s.", "Together these used 5.1 vCPU-hours."]}}